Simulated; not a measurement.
{"formula": "BiGaHfO5", "space_group": "C2/c", "property": "band gap", "method": {"name": "HSE06, without phonons or spin–orbit coupling, but for the values that name the coupling", "program": "dft", "known_error": "In our tests on 56 compounds of Tl, Pb or Bi, HSE06 without spin–orbit coupling missed the measured gap by 0.5 eV on average, and was usually too wide."}, "notes": ["HSE06's band edges were sought on its k-mesh, at points where the ground state's bands lie at or near their edges, and where its own levels pointed to a narrower gap. So a place that symmetry doesn't fix is usually taken from those bands, and is only rough.", "The change that spin–orbit coupling makes to the gap is from HSE06 made self-consistent with it.", "In our tests on 16 gaps under 4 eV, HSE06 with the coupling was 0.2 eV narrower than measured on average, and it can be 1 eV narrower in an ionic crystal.", "Coordinates of k are in the reciprocal axes of the conventional cell."], "structure": {"cell": {"a": 6.813, "b": 9.294, "c": 7.462, "beta": 113.07}, "sites": [["Bi", "4e", 0, 0.3276, 0.25], ["Ga", "4e", 0, 0.678, 0.25], ["Hf", "4a", 0, 0, 0], ["O", "4e", 0, 0.0882, 0.25], ["O", "8f", 0.1156, 0.2067, 0.6142], ["O", "8f", 0.1847, 0.4446, 0.9284]], "relaxed_in": "r²SCAN", "starting_structure": "a calculated one from the Alexandria database"}, "values": {"band_gap_eV": 3.09, "gap_type": "indirect", "valence_top_at": "Γ", "conduction_bottom_at": "near k = (0.23, 0, −0.27)", "least_direct_gap_eV": 3.15, "least_direct_gap_at": "Γ", "band_gap_with_spin_orbit_eV": 2.71, "least_direct_gap_with_spin_orbit_eV": 2.76}, "ground_state": {"method": "r²SCAN", "program": "dft", "energy_above_hull_meV_per_atom": 80, "band_gap_eV": 2.39, "band_gap_with_spin_orbit_eV": 2.03, "magnetic_order": "none"}, "notes_on_the_results": {"notes": ["At their nearest, the two edges' k-points lie 0.26 Å⁻¹ apart."]}, "run_times": {"this_property": ["HSE06 single point with band energies, 2 runs (16 atoms): 28 s (3×3×3 k-mesh, bands at 2 k-points) and 32 s (45 k-points, bands at 6 k-points) on 16 vCPUs (AMD EPYC).", "HSE06+SOC single point with band energies (16 atoms, 3×3×3 k-mesh, bands at 2 k-points): 2.3 min on 32 vCPUs (AMD EPYC).", "Together these used 90 vCPU-minutes."]}}